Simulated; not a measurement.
{"series": "A metal's adatom takes a ligand from the terrace and desorbs (the metal and its face: Mo on Mo(110); the element that it takes: F; its other ligands, which are O atoms: 0; the atoms of that element on the cell's terrace: 4)", "what_changes": "the atoms of that element that it already has", "about": "These values are gathered from the members' own records, and the series may have further members that aren't given here. A pair of members is compared in the methods that have both. The methods disagree on it if two put it in opposite orders, each by more than any stated margin, and it's otherwise too close to tell if one is within that margin. Signs are counted likewise. A percentage is null where the mean size is within the margin. Agreement between methods doesn't show that they're right.", "quantities": [{"quantity": "the barrier to the ligand's uptake, from the lowest earlier minimum, in eV", "methods_and_checks": ["Plane-wave PAW DFT on slabs in the DFT code, with no zero-point terms. A learned potential proposed the structures, r²SCAN+rVV10 converged them, and any other method is a single point on those. This sort of step hasn't been checked against measurements. In a related check of 14 measured bonds of H, O, Cl and I atoms to metals, r²SCAN+rVV10 overbound by a mean 12% (28% in the four with a halogen), where RPBE erred by 5%. RPBE has no dispersion term, so can put a state that dispersion binds, as it does a large adsorbed molecule, far too high. The methods' agreement is therefore also counted without it. Each member's path starts from just one arrangement. So a difference of several tenths of an eV, or as much as a barrier itself, may only reflect the side from which the ligand comes, or a missed path."], "members": [{"member": "1", "note": "Its own record lists a doubt. The barrier counts from before a move of 2.2 Å to the path's start, whose own saddle wasn't located. Its path ends 0.48 eV above the lowest adsorbed product found. ", "r²SCAN+rVV10": 0.85, "rev-vdW-DF2": 0.78, "RPBE": 0.92}, {"member": "2", "note": "Its own record lists a doubt. It counts from a form of the surface 0.12 eV below the prepared one. The barrier counts from before a move of 1.0 Å to the path's start, whose own saddle wasn't located. Its path ends 0.20 eV above the lowest adsorbed product found. ", "r²SCAN+rVV10": 0.93, "rev-vdW-DF2": 0.89, "RPBE": 0.9}, {"member": "3", "note": "Its own record lists a doubt. It counts from a form of the surface 0.42 eV below the prepared one.", "r²SCAN+rVV10": 0.57, "rev-vdW-DF2": 0.6, "RPBE": 0.77}, {"member": "4", "note": "Its own record lists a doubt. The barrier counts from before a move of 2.6 Å to the path's start, whose own saddle wasn't located. ", "r²SCAN+rVV10": 0.95, "rev-vdW-DF2": 0.91, "RPBE": 0.75}, {"member": "5", "note": "No path was found. It counts from a form of the surface 0.24 eV below the prepared one."}], "agreement": {"margin": 0.03, "all methods but RPBE": {"on_each_member's_sign": {"agree": 4, "disagree": 0}, "on_each_pair's_order": {"agree": 5, "disagree": 0, "too_close_to_tell": 1}}, "all methods": {"on_each_member's_sign": {"agree": 4, "disagree": 0}, "on_each_pair's_order": {"agree": 2, "disagree": 1, "too_close_to_tell": 3}}, "rev-vdW-DF2 against r²SCAN+rVV10": {"on_each_member's_sign": {"agree": 4, "disagree": 0}, "on_each_pair's_order": {"agree": 5, "disagree": 0, "too_close_to_tell": 1}, "mean_difference": -0.03, "mean_absolute_difference_as_percent_of_the_mean_size": 5.5, "mean_absolute_difference_in_changes_between_members_as_percent_of_their_mean_size": 24.6}, "RPBE against r²SCAN+rVV10": {"on_each_member's_sign": {"agree": 4, "disagree": 0}, "on_each_pair's_order": {"agree": 2, "disagree": 1, "too_close_to_tell": 3}, "mean_difference": 0.01, "mean_absolute_difference_as_percent_of_the_mean_size": 15.2, "mean_absolute_difference_in_changes_between_members_as_percent_of_their_mean_size": 106.6}}}, {"quantity": "the reaction energy of the ligand's uptake, to the lowest adsorbed product found, in eV", "methods_and_checks": ["Plane-wave PAW DFT on slabs in the DFT code, with no zero-point terms. A learned potential proposed the structures, r²SCAN+rVV10 converged them, and any other method is a single point on those. This sort of step hasn't been checked against measurements. In a related check of 14 measured bonds of H, O, Cl and I atoms to metals, r²SCAN+rVV10 overbound by a mean 12% (28% in the four with a halogen), where RPBE erred by 5%. RPBE has no dispersion term, so can put a state that dispersion binds, as it does a large adsorbed molecule, far too high. The methods' agreement is therefore also counted without it."], "members": [{"member": "1", "note": "Its own record lists a doubt.", "r²SCAN+rVV10": -0.17, "rev-vdW-DF2": -0.23, "RPBE": -0.11}, {"member": "2", "note": "Its own record lists a doubt. It counts from a form of the surface 0.12 eV below the prepared one.", "r²SCAN+rVV10": 0.64, "rev-vdW-DF2": 0.55, "RPBE": 0.35}, {"member": "3", "note": "Its own record lists a doubt. It counts from a form of the surface 0.42 eV below the prepared one.", "r²SCAN+rVV10": 0.07, "rev-vdW-DF2": 0.1, "RPBE": 0.22}, {"member": "4", "note": "Its own record lists a doubt.", "r²SCAN+rVV10": 0.79, "rev-vdW-DF2": 0.75, "RPBE": 0.55}, {"member": "5", "note": "Its own record lists a doubt. It counts from a form of the surface 0.24 eV below the prepared one.", "r²SCAN+rVV10": 1.33, "rev-vdW-DF2": 1.2, "RPBE": 1.41}], "agreement": {"margin": 0.03, "all methods but RPBE": {"on_each_member's_sign": {"agree": 5, "disagree": 0}, "on_each_pair's_order": {"agree": 10, "disagree": 0}}, "all methods": {"on_each_member's_sign": {"agree": 5, "disagree": 0}, "on_each_pair's_order": {"agree": 10, "disagree": 0}}, "rev-vdW-DF2 against r²SCAN+rVV10": {"on_each_member's_sign": {"agree": 5, "disagree": 0}, "on_each_pair's_order": {"agree": 10, "disagree": 0}, "mean_difference": -0.058, "mean_absolute_difference_as_percent_of_the_mean_size": 11.7, "mean_absolute_difference_in_changes_between_members_as_percent_of_their_mean_size": 9.9}, "RPBE against r²SCAN+rVV10": {"on_each_member's_sign": {"agree": 5, "disagree": 0}, "on_each_pair's_order": {"agree": 10, "disagree": 0}, "mean_difference": -0.048, "mean_absolute_difference_as_percent_of_the_mean_size": 27.3, "mean_absolute_difference_in_changes_between_members_as_percent_of_their_mean_size": 32.3}}}, {"quantity": "the desorption energy of the lowest adsorbed product found, in eV", "methods_and_checks": ["Plane-wave PAW DFT on slabs in the DFT code, with no zero-point terms. A learned potential proposed the structures, r²SCAN+rVV10 converged them, and any other method is a single point on those. This sort of step hasn't been checked against measurements. In a related check of 14 measured bonds of H, O, Cl and I atoms to metals, r²SCAN+rVV10 overbound by a mean 12% (28% in the four with a halogen), where RPBE erred by 5%. RPBE has no dispersion term, so can put a state that dispersion binds, as it does a large adsorbed molecule, far too high. The methods' agreement is therefore also counted without it."], "members": [{"member": "1", "note": "Its own record lists a doubt.", "r²SCAN+rVV10": 5.32, "rev-vdW-DF2": 5.58, "RPBE": 4.31}, {"member": "2", "note": "Its own record lists a doubt.", "r²SCAN+rVV10": 4.35, "rev-vdW-DF2": 4.36, "RPBE": 3.11}, {"member": "3", "note": "Its own record lists a doubt.", "r²SCAN+rVV10": 4.72, "rev-vdW-DF2": 4.5, "RPBE": 2.9}, {"member": "4", "note": "Its own record lists a doubt.", "r²SCAN+rVV10": 4.74, "rev-vdW-DF2": 4.18, "RPBE": 2.76}, {"member": "5", "note": "Its own record lists a doubt.", "r²SCAN+rVV10": 4.29, "rev-vdW-DF2": 3.52, "RPBE": 1.85}], "agreement": {"margin": 0.03, "all methods but RPBE": {"on_each_member's_sign": {"agree": 5, "disagree": 0}, "on_each_pair's_order": {"agree": 8, "disagree": 1, "too_close_to_tell": 1}}, "all methods": {"on_each_member's_sign": {"agree": 5, "disagree": 0}, "on_each_pair's_order": {"agree": 7, "disagree": 2, "too_close_to_tell": 1}}, "rev-vdW-DF2 against r²SCAN+rVV10": {"on_each_member's_sign": {"agree": 5, "disagree": 0}, "on_each_pair's_order": {"agree": 8, "disagree": 1, "too_close_to_tell": 1}, "mean_difference": -0.256, "mean_absolute_difference_as_percent_of_the_mean_size": 7.8, "mean_absolute_difference_in_changes_between_members_as_percent_of_their_mean_size": 107.3}, "RPBE against r²SCAN+rVV10": {"on_each_member's_sign": {"agree": 5, "disagree": 0}, "on_each_pair's_order": {"agree": 7, "disagree": 2, "too_close_to_tell": 1}, "mean_difference": -1.7, "mean_absolute_difference_as_percent_of_the_mean_size": 36.3, "mean_absolute_difference_in_changes_between_members_as_percent_of_their_mean_size": 146.9}}}, {"quantity": "the reaction energy, to the product in the gas, in eV", "methods_and_checks": ["Plane-wave PAW DFT on slabs in the DFT code, with no zero-point terms. A learned potential proposed the structures, r²SCAN+rVV10 converged them, and any other method is a single point on those. This sort of step hasn't been checked against measurements. In a related check of 14 measured bonds of H, O, Cl and I atoms to metals, r²SCAN+rVV10 overbound by a mean 12% (28% in the four with a halogen), where RPBE erred by 5%. RPBE has no dispersion term, so can put a state that dispersion binds, as it does a large adsorbed molecule, far too high. The methods' agreement is therefore also counted without it."], "members": [{"member": "1", "note": "Its own record lists a doubt.", "r²SCAN+rVV10": 5.15, "rev-vdW-DF2": 5.35, "RPBE": 4.2}, {"member": "2", "note": "Its own record lists a doubt. It counts from a form of the surface 0.12 eV below the prepared one.", "r²SCAN+rVV10": 4.99, "rev-vdW-DF2": 4.91, "RPBE": 3.46}, {"member": "3", "note": "Its own record lists a doubt. It counts from a form of the surface 0.42 eV below the prepared one.", "r²SCAN+rVV10": 4.8, "rev-vdW-DF2": 4.6, "RPBE": 3.12}, {"member": "4", "note": "Its own record lists a doubt.", "r²SCAN+rVV10": 5.54, "rev-vdW-DF2": 4.93, "RPBE": 3.3}, {"member": "5", "note": "Its own record lists a doubt. It counts from a form of the surface 0.24 eV below the prepared one.", "r²SCAN+rVV10": 5.61, "rev-vdW-DF2": 4.72, "RPBE": 3.26}], "agreement": {"margin": 0.03, "all methods but RPBE": {"on_each_member's_sign": {"agree": 5, "disagree": 0}, "on_each_pair's_order": {"agree": 5, "disagree": 4, "too_close_to_tell": 1}}, "all methods": {"on_each_member's_sign": {"agree": 5, "disagree": 0}, "on_each_pair's_order": {"agree": 5, "disagree": 5}}, "rev-vdW-DF2 against r²SCAN+rVV10": {"on_each_member's_sign": {"agree": 5, "disagree": 0}, "on_each_pair's_order": {"agree": 5, "disagree": 4, "too_close_to_tell": 1}, "mean_difference": -0.316, "mean_absolute_difference_as_percent_of_the_mean_size": 7.6, "mean_absolute_difference_in_changes_between_members_as_percent_of_their_mean_size": 124.9}, "RPBE against r²SCAN+rVV10": {"on_each_member's_sign": {"agree": 5, "disagree": 0}, "on_each_pair's_order": {"agree": 5, "disagree": 5}, "mean_difference": -1.75, "mean_absolute_difference_as_percent_of_the_mean_size": 33.5, "mean_absolute_difference_in_changes_between_members_as_percent_of_their_mean_size": 161.8}}}]}